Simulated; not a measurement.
{"formula": "Ba4Sc3O10", "space_group": "I4/mmm", "property": "plasma frequency and Fermi velocity", "method": {"name": "r²SCAN", "program": "The DFT code and BoltzTraP2 26.3.1", "known_error": "In our tests on 28 metals, its plasma frequencies missed the measured ones by 13% in the median and were mostly too high, most of all in the magnets Fe and FeSn, at 1.7 and 2.6 times the measured."}, "notes": ["BoltzTraP2 interpolated the bands from 572 irreducible k-points. The sums over the Fermi surface are at 300 K, without spin–orbit coupling. The plasma frequency is Drude's, unscreened. All electrons are taken to have one mean free path λ, which isn't calculated. Correlations that make electrons heavier are left out.", "These are the figures of the magnetic order that is given, and can change much with that order.", "The remaining notes are on the crystal's structure and ground state.", "Without a U, r²SCAN can turn an insulating oxide or halide with moments into a metal.", "r²SCAN can give a metal moments that are too large, or that the real one lacks, and can choose the wrong order."], "caution": "The crystal's structure or ground state is in some doubt; see the notes after the results.", "structure": {"cell": {"a": 4.181, "c": 29.993}, "sites": [["Ba", "4e", 0, 0, 0.2984], ["Ba", "4e", 0, 0, 0.4311], ["Sc", "2a", 0, 0, 0], ["Sc", "4e", 0, 0, 0.1392], ["O", "4c", 0, 0.5, 0], ["O", "4e", 0, 0, 0.0698], ["O", "4e", 0, 0, 0.2098], ["O", "8g", 0, 0.5, 0.1392]], "relaxed_in": "r²SCAN", "starting_structure": "a calculated one from the Alexandria database"}, "values": {"plasma_frequency_eV": 1.56, "rms_fermi_velocity_1e5_m_per_s": 1.49, "resistivity_times_mean_free_path_1e-16_ohm_m2": 32.4, "lowest_plasma_frequency_eV": 1.29, "highest_plasma_frequency_eV": 1.68, "resistivity_times_mean_free_path_along_best_axis_1e-16_ohm_m2": 28.3, "resistivity_times_mean_free_path_along_worst_axis_1e-16_ohm_m2": 45.6, "spin_polarisation_of_current_percent": -100}, "ground_state": {"method": "r²SCAN", "program": "dft", "energy_above_hull_meV_per_atom": 91, "magnetic_order": "ferromagnetic", "kind_of_order_is_decided_in_this_method": false}, "notes_on_the_results": {"notes": ["The plasma frequency is 1.68 eV in the ab plane and 1.29 along c, with a root mean square of 1.56.", "The resistivity times λ is 28.3 × 10⁻¹⁶ Ω m² in the ab plane and 45.6 along c, with a harmonic mean of 32.4.", "The mean plasma frequency is 0.00 eV for the majority spin and 1.56 eV for the minority spin, which add in squares. In these sums the two spins have 0.00 and 0.65 states per eV and atom. With one relaxation time, the current's spin polarisation is 100%, in favour of the minority spin.", "The remaining notes are on the crystal's structure and ground state.", "The magnetic order is undecided, since the lowest states are too close to rank with confidence."]}, "run_times": {"this_property": ["r²SCAN single point with band energies, 7 runs (17 atoms, 324 k-points, spin-polarised): from 20 s (bands at 40 k-points) to 66 s (bands at 572 k-points) on 16 vCPUs (AMD EPYC), summing to 4.8 min.", "BoltzTraP2, band interpolation and Boltzmann transport, 4 runs (17 atoms, 16 bands): from 4 s (40 irreducible k-points) to 7 s (572 irreducible k-points) on 4 vCPUs (Intel Xeon), summing to 21 s.", "Together these used 78 vCPU-minutes."]}}